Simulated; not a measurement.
{"series": "Capture at the levels of Al_C–Ge_C in diamond", "what_changes": "the charge", "about": "These values are gathered from the members' own records, and the series may have further members that aren't given here. A pair of members is compared in the methods that have both. The methods disagree on it if two put it in opposite orders, each by more than any stated margin, and it's otherwise too close to tell if one is within that margin. Signs are counted likewise. A percentage is null where the mean size is within the margin. Agreement between methods doesn't show that they're right.", "quantities": [{"quantity": "the level above the valence band, in eV", "methods_and_checks": ["DFT, in supercells of 120 to 224 sites, with the screened hybrid HSE06, r²SCAN with 1/ε∞ of exact exchange (DD-r²SCAN), the middle-range hybrid HISS and plain r²SCAN. Each has its own band edges and its own curves, along the line between the two charges' minima. A small v is a vacancy. HSE06's levels passed their lab check, missing 55 measured ones, mostly in Si, Ge and GaN, by 0.13 eV on average (10% of the gap), while HISS's and r²SCAN's failed it. HSE06's differences within a host missed by 0.14 eV, nearly their own mean size, its only three in oxides were about 0.4 eV too shallow, and no gate oxide or silicon nitride was checked."], "members": [{"member": "(+1/0)", "note": "Its own record has further notes.", "HSE06": 2.52, "DD-r²SCAN": 2.61, "HISS": 2.78, "r²SCAN": 2.04}, {"member": "(0/-1)", "note": "Its own record has further notes.", "HSE06": 3.09, "DD-r²SCAN": 3.25, "HISS": 3.39, "r²SCAN": 2.65}], "agreement": {"margin": 0.03, "all methods": {"on_each_member's_sign": {"agree": 2, "disagree": 0}, "on_each_pair's_order": {"agree": 1, "disagree": 0}}, "DD-r²SCAN against HSE06": {"on_each_member's_sign": {"agree": 2, "disagree": 0}, "on_each_pair's_order": {"agree": 1, "disagree": 0}, "mean_difference": 0.125, "mean_absolute_difference_as_percent_of_the_mean_size": 4.5, "mean_absolute_difference_in_changes_between_members_as_percent_of_their_mean_size": 12.3}, "HISS against HSE06": {"on_each_member's_sign": {"agree": 2, "disagree": 0}, "on_each_pair's_order": {"agree": 1, "disagree": 0}, "mean_difference": 0.28, "mean_absolute_difference_as_percent_of_the_mean_size": 10.0, "mean_absolute_difference_in_changes_between_members_as_percent_of_their_mean_size": 7.0}, "r²SCAN against HSE06": {"on_each_member's_sign": {"agree": 2, "disagree": 0}, "on_each_pair's_order": {"agree": 1, "disagree": 0}, "mean_difference": -0.46, "mean_absolute_difference_as_percent_of_the_mean_size": 16.4, "mean_absolute_difference_in_changes_between_members_as_percent_of_their_mean_size": 7.0}}}, {"quantity": "the mean of the two charges' relaxation energies, in eV", "methods_and_checks": ["DFT, in supercells of 120 to 224 sites, with the screened hybrid HSE06, r²SCAN with 1/ε∞ of exact exchange (DD-r²SCAN), the middle-range hybrid HISS and plain r²SCAN. Each has its own band edges and its own curves, along the line between the two charges' minima. A small v is a vacancy. These missed their lab check: 20 in HSE06, mostly in GaN, were too large by 0.17 eV on average (53% of their mean), as an offset and not a factor, though changes within a host were good to 28%."], "members": [{"member": "(+1/0)", "note": "Its own record has further notes.", "HSE06": 0.77, "DD-r²SCAN": 0.78, "HISS": 0.86, "r²SCAN": 0.7}, {"member": "(0/-1)", "note": "Its own record has further notes.", "HSE06": 0.59, "DD-r²SCAN": 0.62, "HISS": 0.62, "r²SCAN": 0.57}], "agreement": {"margin": 0.03, "all methods": {"on_each_member's_sign": {"agree": 2, "disagree": 0}, "on_each_pair's_order": {"agree": 1, "disagree": 0}}, "DD-r²SCAN against HSE06": {"on_each_member's_sign": {"agree": 2, "disagree": 0}, "on_each_pair's_order": {"agree": 1, "disagree": 0}, "mean_difference": 0.02, "mean_absolute_difference_as_percent_of_the_mean_size": 2.9, "mean_absolute_difference_in_changes_between_members_as_percent_of_their_mean_size": 11.1}, "HISS against HSE06": {"on_each_member's_sign": {"agree": 2, "disagree": 0}, "on_each_pair's_order": {"agree": 1, "disagree": 0}, "mean_difference": 0.06, "mean_absolute_difference_as_percent_of_the_mean_size": 8.8, "mean_absolute_difference_in_changes_between_members_as_percent_of_their_mean_size": 33.3}, "r²SCAN against HSE06": {"on_each_member's_sign": {"agree": 2, "disagree": 0}, "on_each_pair's_order": {"agree": 1, "disagree": 0}, "mean_difference": -0.045, "mean_absolute_difference_as_percent_of_the_mean_size": 6.6, "mean_absolute_difference_in_changes_between_members_as_percent_of_their_mean_size": 27.8}}}]}